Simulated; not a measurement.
{"formula": "Mn2HfWO8", "space_group": "Cmmm", "property": "phonon spectrum", "method": {"name": "harmonic phonons by finite displacements in r²SCAN+U", "program": "The DFT code for the forces and phonopy 4.13 for the interpolation, with our own scripts for the force constants and sums", "known_error": "In our tests of r²SCAN on magnetic insulators, mostly with a U, the highest optical frequency at Γ, without any longitudinal shift, was typically 1% from the measured one and at worst 35% (17 crystals), and the entropy, which lacks the spins' part, up to 22% too low (4)."}, "notes": ["The force constants are from frozen waves at 10 distinct wavevectors, on a superlattice that is at least 13 Å across.", "Its magnetic state has less symmetry than its space group, as has any distortion that comes with it, which can split modes, and where it makes two kinds of one named point, the softer is listed.", "The LO–TO splitting is from Born charges and ε∞ found by perturbation theory with PBEsol+U, on the crystal as relaxed in PBEsol+U, with a U of 3.9 eV on Mn and 6.2 eV on W, so the longitudinal modes and the highest frequency are less sure than the rest.", "The sums over the modes are given whether or not the crystal survives to each temperature, and leave out anharmonicity, thermal expansion and the spins' part.", "An instability between the calculated wavevectors could be missed, as could a weak one to a uniform strain.", "The Debye temperature is that of a Debye spectrum with the same mean frequency, and can lie far from the usual one, which rests on the sound waves.", "The dispersion's lines are in the reciprocal axes of the conventional cell, and run from Γ up to the wave that doubles the primitive cell. A point with * is interpolated, which is least sure for the lowest branches, and can make a real mode imaginary. At ζ = 0 the longitudinal modes have their shift for that direction. The moments make some equivalent directions unlike. Each line is only one of those, and its indices don't say which.", "Wavevectors q are in the reciprocal axes of the conventional cell.", "The values leave out spin–orbit coupling.", "The remaining notes are on the crystal's structure and ground state.", "In our tests on oxides, the gap in r²SCAN with a U missed measured ones by 0.5 eV on average, and was about as often too wide as too narrow.", "r²SCAN+U can choose the wrong magnetic order, or give one to a crystal that really has none."], "structure": {"cell": {"a": 6.509, "b": 7.029, "c": 6.022}, "sites": [["Mn", "4k", 0, 0, 0.2491], ["Hf", "2b", 0.5, 0, 0], ["W", "2c", 0.5, 0, 0.5], ["O", "4g", 0.1848, 0, 0], ["O", "4h", 0.1973, 0, 0.5], ["O", "8n", 0, 0.3162, 0.2687]], "relaxed_in": "r²SCAN+U (U = 1.7 eV on Mn and 3 eV on W)", "starting_structure": "a calculated one from the Alexandria database"}, "values": {"has_imaginary_modes": false, "highest_frequency_cm-1": 815, "optical_frequencies_at_gamma_cm-1": [48, 119, 124, 132, 171, 184, 210, 241, 245, 259, 275, 279, 295, 313, 314, 361, 389, 391, 403, 456, 463, 482, 487, 487, 527, 564, 584, 603, 621, 635, 662, 774, 815], "frequencies_at_zone_boundary_cm-1": {"q = (1, 0, 0)": [42, 53, 68, 92, 129, 142, 167, 188, 205, 209, 220, 227, 259, 266, 279, 292, 310, 330, 349, 366, 390, 392, 455, 462, 486, 489, 506, 513, 575, 585, 597, 623, 659, 702, 791, 810], "q = (1/2, 1/2, 0)": [49, 64, 102, 107, 142, 144, 148, 152, 203, 216, 246, 246, 258, 280, 285, 293, 296, 337, 345, 397, 400, 402, 469, 470, 475, 499, 517, 542, 558, 603, 639, 641, 644, 733, 763, 808], "q = (0, 0, 1/2)": [60, 78, 89, 90, 156, 160, 180, 193, 195, 204, 206, 248, 268, 268, 276, 286, 295, 311, 319, 392, 417, 430, 452, 513, 514, 519, 533, 551, 553, 599, 619, 623, 662, 716, 778, 814], "q = (1, 0, 1/2)": [65, 96, 97, 106, 153, 164, 202, 211, 215, 215, 230, 244, 248, 251, 290, 294, 294, 305, 317, 343, 420, 446, 472, 495, 508, 514, 530, 532, 548, 555, 569, 628, 668, 701, 780, 808], "q = (1/2, 1/2, 1/2)": [77, 110, 117, 132, 134, 150, 199, 203, 203, 225, 236, 250, 267, 273, 274, 276, 306, 316, 325, 374, 416, 419, 421, 504, 506, 522, 528, 530, 556, 622, 623, 647, 688, 704, 726, 803]}, "dispersion_cm-1": {"(ζ, 0, 0)": {"ζ = 0": [0, 0, 0, 48, 119, 124, 134, 171, 184, 241, 245, 259, 275, 279, 295, 309, 314, 358, 361, 389, 391, 403, 456, 466, 482, 487, 487, 527, 564, 603, 621, 635, 662, 750, 774, 815], "ζ = 1/2*": [44, 63, 66, 105, 146, 151, 155, 170, 204, 231, 239, 241, 256, 267, 283, 297, 306, 339, 351, 378, 404, 410, 468, 476, 485, 491, 516, 535, 575, 583, 620, 638, 663, 721, 778, 804], "ζ = 1": [42, 53, 68, 92, 129, 142, 167, 188, 205, 209, 220, 227, 259, 266, 279, 292, 310, 330, 349, 366, 390, 392, 455, 462, 486, 489, 506, 513, 575, 585, 597, 623, 659, 702, 791, 810]}, "(0, ζ, 0)": {"ζ = 0": [0, 0, 0, 51, 119, 124, 132, 171, 202, 210, 241, 245, 275, 278, 279, 295, 313, 361, 374, 389, 391, 403, 463, 463, 482, 487, 487, 527, 584, 603, 621, 635, 662, 693, 774, 815], "ζ = 1/2*": [37, 46, 51, 109, 117, 137, 160, 167, 168, 206, 239, 246, 255, 269, 289, 293, 312, 353, 383, 385, 388, 389, 456, 459, 477, 495, 498, 524, 584, 592, 622, 636, 642, 700, 784, 814], "ζ = 1": [42, 53, 68, 92, 129, 142, 167, 188, 205, 209, 220, 227, 259, 266, 279, 292, 310, 330, 349, 366, 390, 392, 455, 462, 486, 489, 506, 513, 575, 585, 597, 623, 659, 702, 791, 810]}, "(0, 0, ζ)": {"ζ = 0": [0, 0, 0, 48, 124, 132, 137, 171, 184, 210, 241, 245, 259, 275, 294, 295, 313, 314, 389, 391, 403, 456, 463, 468, 487, 487, 519, 564, 584, 603, 621, 633, 635, 718, 774, 815], "ζ = 1/4*": [36, 49, 70, 111, 118, 136, 164, 180, 189, 203, 213, 254, 263, 271, 280, 301, 304, 312, 354, 398, 404, 431, 470, 490, 492, 504, 529, 560, 573, 599, 619, 630, 648, 719, 775, 815], "ζ = 1/2": [60, 78, 89, 90, 156, 160, 180, 193, 195, 204, 206, 248, 268, 268, 276, 286, 295, 311, 319, 392, 417, 430, 452, 513, 514, 519, 533, 551, 553, 599, 619, 623, 662, 716, 778, 814]}}, "density_of_states": {"bin_width_cm-1": 50, "percent_of_modes": [1, 6, 8, 8, 10, 12, 7, 6, 5, 8, 8, 5, 7, 3, 3, 2, 3]}, "mean_frequency_cm-1": 375, "mean_frequency_by_element_cm-1": {"Mn": 266, "Hf": 148, "W": 185, "O": 454}, "debye_temperature_of_the_mean_frequency_K": 720, "widest_gap_cm-1": 12, "branch_groups": [{"branches": 35, "range_cm-1": [0, 791], "kinetic_energy_percent": {"O": 66, "Mn": 17}}, {"branches": 1, "range_cm-1": [803, 815], "kinetic_energy_percent": {"O": 99}}], "zero_point_energy_meV_per_atom": 69.8, "vibrational_free_energy_meV_per_atom": {"50 K": 70, "100 K": 68, "200 K": 60, "298 K": 44, "600 K": -39, "1000 K": -205}, "vibrational_entropy_J_per_K_mol_atoms": {"50 K": 1.3, "100 K": 4.5, "200 K": 12.0, "298 K": 18.6, "600 K": 33.4, "1000 K": 45.5}, "isochoric_heat_capacity_J_per_K_mol_atoms": {"50 K": 2.6, "100 K": 7.2, "200 K": 14.5, "298 K": 18.6, "600 K": 23.0, "1000 K": 24.2}, "isochoric_specific_heat_at_298_K_J_per_g_K": 0.373, "mean_on_site_force_constant_N_per_m": {"Mn": 283, "Hf": 358, "W": 588, "O": 227}, "rms_displacement_along_one_axis_at_298_K_Å": {"Mn": 0.067, "Hf": 0.076, "W": 0.06, "O": 0.078}, "rms_displacement_along_one_axis_at_0_K_Å": {"Mn": 0.038, "Hf": 0.031, "W": 0.027, "O": 0.054}, "rms_displacement_by_axis_at_298_K_Å": {"Mn": {"a": 0.058, "b": 0.082, "c": 0.057}, "Hf": {"a": 0.058, "b": 0.106, "c": 0.053}, "W": {"a": 0.061, "b": 0.067, "c": 0.049}, "O": {"a": 0.079, "b": 0.087, "c": 0.068}}}, "ground_state": {"method": "r²SCAN+U", "program": "dft", "energy_above_hull_meV_per_atom": 52, "magnetic_order": "antiferromagnetic"}, "notes_on_the_results": {"notes": ["The optical frequencies at Γ are without the shift of the longitudinal modes, which takes none above the highest.", "The zone's boundary is listed only where a wave doubles the cell. The softest mode there has 79% of its kinetic energy on Hf and 15% on W, and moves the atoms mostly along b. Hf moves furthest.", "The forces are those of its calculated antiferromagnetic order at 0 K."]}, "run_times": {"this_property": ["r²SCAN+U single point, 138 runs (spin-polarised): from 20 s (24 atoms, 96 k-points) to 17 min (96 atoms, 24 k-points) on 16 vCPUs (Intel Xeon), summing to 6.6 h.", "PBEsol+U single point, 4 runs (24 atoms, spin-polarised): from 27 s (24 k-points, light settings) to 59 s (36 k-points) on 4 vCPUs (Intel Xeon), summing to 2.6 min.", "PBEsol+U single point (24 atoms, 144 k-points, spin-polarised): 20 s on 16 vCPUs (AMD EPYC).", "PBEsol+U search for the lowest filling of the orbitals, 2 runs (24 atoms, 12 k-points, spin-polarised, light settings): 9 to 20 s each on 4 vCPUs.", "PBEsol+U relaxation (24 atoms, 36 k-points, spin-polarised, 5 steps): 13 s on 16 vCPUs (AMD EPYC).", "PBEsol+U single point with band energies, 3 runs (24 atoms, 144 k-points, spin-polarised): from 21 s (bands at 30 k-points) to 41 s (bands at 102 k-points) on 16 vCPUs, summing to 86 s.", "PBEsol+U DFPT permittivity and Born charges with their ground state (24 atoms, 90 k-points, further k-points of its own for the field's response, spin-polarised): 2.8 min on 16 vCPUs (Intel Xeon).", "phonopy, phonon spectrum and thermal properties from given force constants (12 atoms): 4 s on 4 vCPUs (AMD EPYC).", "phonopy, phonon density of states from given force constants (12 atoms): 3 s on 4 vCPUs (AMD EPYC).", "phonopy, phonon dispersion from given force constants (12 atoms): 2 s on 4 vCPUs (AMD EPYC).", "Together these used 108 vCPU-hours."]}}